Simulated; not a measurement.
{"formula": "Sc2InGa", "space_group": "P4/mmm", "property": "plasma frequency and Fermi velocity", "method": {"name": "r²SCAN", "program": "The DFT code and BoltzTraP2 26.3.1", "known_error": "In our tests on 28 metals, its plasma frequencies missed the measured ones by 13% in the median and were mostly too high, most of all in the magnets Fe and FeSn, at 1.7 and 2.6 times the measured."}, "notes": ["BoltzTraP2 interpolated the bands from 234 irreducible k-points. The sums over the Fermi surface are at 300 K, without spin–orbit coupling. The plasma frequency is Drude's, unscreened. All electrons are taken to have one mean free path λ, which isn't calculated. Correlations that make electrons heavier are left out.", "These are the figures of the magnetic order that is given, and can change much with that order.", "The remaining notes are on the crystal's structure and ground state.", "r²SCAN can give a metal moments that are too large, or that the real one lacks, and can choose the wrong order."], "structure": {"cell": {"a": 3.126, "c": 8.359}, "sites": [["Sc", "2g", 0, 0, 0.2702], ["In", "1c", 0.5, 0.5, 0], ["Ga", "1d", 0.5, 0.5, 0.5]], "relaxed_in": "r²SCAN", "starting_structure": "a calculated one from the Alexandria database"}, "values": {"plasma_frequency_eV": 3.79, "rms_fermi_velocity_1e5_m_per_s": 4.27, "resistivity_times_mean_free_path_1e-16_ohm_m2": 16.2, "lowest_plasma_frequency_eV": 3.6, "highest_plasma_frequency_eV": 3.88, "resistivity_times_mean_free_path_along_best_axis_1e-16_ohm_m2": 15.0, "resistivity_times_mean_free_path_along_worst_axis_1e-16_ohm_m2": 19.3}, "ground_state": {"method": "r²SCAN", "program": "dft", "energy_above_hull_meV_per_atom": 28, "magnetic_order": "antiferromagnetic"}, "notes_on_the_results": {"notes": ["The plasma frequency is 3.88 eV in the ab plane and 3.60 along c, with a root mean square of 3.79. On their own k-mesh, these sums have 0.62 states per eV and atom at the Fermi level.", "The resistivity times λ is 15.0 × 10⁻¹⁶ Ω m² in the ab plane and 19.3 along c, with a harmonic mean of 16.2."]}, "run_times": {"this_property": ["r²SCAN single point with band energies, 3 runs (4 atoms, 2,560 k-points, spin-polarised): from 11 s (bands at 98 k-points) to 17 s (bands at 320 k-points) on 16 vCPUs (AMD EPYC), summing to 42 s.", "BoltzTraP2, band interpolation and Boltzmann transport, 2 runs (4 atoms, 8 bands): 13 s (98 irreducible k-points) and 15 s (234 irreducible k-points) on 4 vCPUs (Intel Xeon).", "Together these used 13 vCPU-minutes."]}}